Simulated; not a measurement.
{"formula": "C5H7Cl2N5", "space_group": "Pnma", "property": "relaxed structure and formation energy", "method": {"name": "r²SCAN+rVV10", "program": "dft", "known_error": "On molecular and organic crystals with hydrogen in our tests, none with a Hubbard U, it put 14 formation energies 0.1 eV per atom below their measured enthalpies, and made volumes 5% too small, on average. Its competing phases and elements may have used any of our builds. Put on one zero, their energies agreed within 0.13 meV per atom in nine of ten, but about one magnetic run in fifty ended in another state."}, "notes": ["The hull is built from a list of measured and predicted phases of these elements, in the same method. Most of those were relaxed by a learned potential and then loosely by DFT, which in a few left the potential's cell as it was.", "The formation energy leaves out zero-point energy, which matters with so much hydrogen, and in our tests those of compounds rich in N–H bonds lay 0.06 to 0.19 eV per atom below their measured enthalpies.", "The cohesive energy is relative to free atoms, and not to free molecules.", "An organic compound can lie far above the hull and still keep, since its bonds change only over high barriers.", "The groups are judged by their atoms' distances, and leave out bonds to metals.", "A label such as C1 counts that element's sites, in the structure's order.", "The formation energy is relative to graphite, H₂ molecules, N₂ molecules and Cl₂ molecules.", "Our list of phases has no other structure of this formula, so none was compared.", "In a crystal of molecules, the gap in r²SCAN+rVV10 was typically 35 to 45% narrower than by G₀W₀ in our tests."], "values": {"formation_energy_eV_per_atom": -0.278, "energy_above_hull_meV_per_atom": 125, "cohesive_energy_eV_per_atom": 4.57, "band_gap_eV": 3.0, "gap_is_direct": true, "least_direct_gap_eV": 3.0, "density_g_per_cm3": 1.73, "volume_Å3_per_atom": 10.49, "magnetic_order": "none", "covalent_groups_of_non_metals_per_formula_unit": {"C5H7N5": 1}, "dimensions_of_bonding": 0, "is_polar": false, "nearest_neighbours_Å": {"H–N": 1.02, "C–H": 1.08, "C–N": 1.31, "H–Cl": 1.99}, "neighbours": {"C1 and C3": "1 H at 1.08 to 1.09 Å and 2 N at 1.31 to 1.35 Å (N–C–N 110 to 125°)", "C2 and C5": "2 N at 1.31 to 1.37 Å and 1 C at 1.38 to 1.41 Å", "C4": "1 N at 1.37 Å and 2 C at 1.38 and 1.41 Å", "H1 and H2": "1 C at 1.08 to 1.09 Å", "H3": "1 N at 1.05 Å, facing 1 Cl at 1.99 Å (N–H···Cl 171°)", "H4 and H6": "1 N at 1.03 to 1.04 Å, facing 1 Cl at 2.07 to 2.08 Å (N–H···Cl 154 to 170°)", "H5": "1 N at 1.02 Å, facing 1 N at 2.10 Å (N–H···N 132°)", "H7": "1 N at 1.03 Å, facing 1 Cl at 2.37 Å (N–H···Cl 147°)", "N1": "2 C at 1.31 and 1.34 Å (113° apart)", "N2, N3 and N4": "1 H at 1.03 to 1.05 Å and 2 C at 1.33 to 1.37 Å (C–N–C 108 to 124°)", "N5": "2 H at 1.02 and 1.03 Å (119° apart) and 1 C at 1.31 Å", "Cl1": "1 H at 1.99 Å", "Cl2": "2 H at 2.07 and 2.08 Å (73° apart)"}, "lowest_mixture_of_other_formulas": [{"formula": "NH4Cl", "space_group": "P-43m", "share_of_atoms": 0.553, "formation_energy_eV_per_atom": -0.706, "structure_is_from": "the Materials Project"}, {"formula": "C", "share_of_atoms": 0.259}, {"formula": "N2", "space_group": "P4_2/mnm", "share_of_atoms": 0.171, "formation_energy_eV_per_atom": -0.047, "structure_is_from": "the Materials Project"}, {"formula": "C2Cl6", "space_group": "Pnma", "share_of_atoms": 0.018, "formation_energy_eV_per_atom": -0.301, "structure_is_from": "the Materials Project"}], "energy_above_that_mixture_meV_per_atom": 125}, "measured": ["Measured at 123 K: a = 13.449 Å, b = 6.467 Å and c = 9.371 Å (Schmidt et al., Organic & biomolecular chemistry, 2006; COD 7151259). The relaxed volume is 2.2% smaller. In the measured cell, the relaxed fractional coordinates put every atom but H within 0.07 Å of its measured place, and every H within 0.22 Å. A measured place of H is often rough, above all where it was found with X-rays, which hardly see H and put it too near the atom that it is bonded to.", "Measured: volume 10.73 Å³/atom (150 K, diffraction)."], "structure": {"cell": {"a": 13.359, "b": 6.347, "c": 9.4}, "sites": [["C", "4c", 0.0777, 0.25, 0.2159], ["C", "4c", 0.0808, 0.25, 0.451], ["C", "4c", 0.1281, 0.25, 0.6752], ["C", "4c", 0.1842, 0.25, 0.4568], ["C", "4c", 0.2385, 0.25, 0.3287], ["H", "4c", 0.0414, 0.25, 0.1126], ["H", "4c", 0.1254, 0.25, 0.7898], ["H", "4c", 0.2146, 0.25, 0.112], ["H", "4c", 0.2847, 0.25, 0.6349], ["H", "4c", 0.3719, 0.25, 0.2203], ["H", "4c", 0.3786, 0.25, 0.408], ["H", "4c", 0.4748, 0.25, 0.8772], ["N", "4c", 0.0245, 0.25, 0.3328], ["N", "4c", 0.0481, 0.25, 0.5893], ["N", "4c", 0.1788, 0.25, 0.2116], ["N", "4c", 0.2111, 0.25, 0.5975], ["N", "4c", 0.3363, 0.25, 0.3163], ["Cl", "4c", 0.3031, 0.25, 0.942], ["Cl", "4c", 0.4398, 0.25, 0.6109]], "relaxed_in": "r²SCAN+rVV10", "before_relaxation": {"source": "a measured one from the Crystallography Open Database", "space_group": "Pnma", "cell": {"a": 13.449, "b": 6.467, "c": 9.371}, "sites": [["C", "4c", 0.0741, 0.25, 0.215], ["C", "4c", 0.078, 0.25, 0.4509], ["C", "4c", 0.1252, 0.25, 0.6759], ["C", "4c", 0.1804, 0.25, 0.4562], ["C", "4c", 0.2346, 0.25, 0.3285], ["H", "4c", 0.0395, 0.25, 0.1266], ["H", "4c", 0.1232, 0.25, 0.7773], ["H", "4c", 0.2044, 0.25, 0.1267], ["H", "4c", 0.2687, 0.25, 0.6309], ["H", "4c", 0.3585, 0.25, 0.2299], ["H", "4c", 0.3692, 0.25, 0.3919], ["H", "4c", 0.483, 0.25, 0.8818], ["N", "4c", 0.021, 0.25, 0.332], ["N", "4c", 0.0454, 0.25, 0.5902], ["N", "4c", 0.1754, 0.25, 0.2109], ["N", "4c", 0.2074, 0.25, 0.5979], ["N", "4c", 0.3313, 0.25, 0.3153], ["Cl", "4c", 0.3014, 0.25, 0.9423], ["Cl", "4c", 0.4359, 0.25, 0.6104]]}}, "notes_on_the_results": {"notes": ["DFT reaches this structure both by itself and after a learned potential has taken the relaxation's first steps. No distortion of lower symmetry was looked for, except any that an order of spins or orbitals brings, so the crystal may be unstable against one.", "The strongest bonds, judged by their lengths, form separate C₅H₇N₅ groups and single Cl atoms, and the shortest contact between those is H–Cl at 1.99 Å. Between atoms other than H it is N–N at 2.88 Å.", "No moments survive from a start with parallel spins.", "The band gap is direct, at Γ."]}, "run_times": {"relaxation_and_ground_state": ["The learned potential PET-MAD, first guess at the structure, which DFT may not use (76 atoms): 44 s on 4 vCPUs (AMD EPYC).", "r²SCAN+rVV10 single point, 2 runs (76 atoms, 12 k-points, spin-polarised): 14 to 47 s each on 16 vCPUs (Intel Xeon).", "r²SCAN+rVV10 relaxation, 4 runs (76 atoms): from 23 s (12 k-points, 10 steps) to 29 s (12 k-points, 12 steps) on 16 vCPUs (Intel Xeon), summing to 1.7 min.", "r²SCAN+rVV10 single point with band energies, 2 runs (76 atoms, 12 k-points): 15 s (bands at 7 k-points) and 49 s (bands at 80 k-points) on 16 vCPUs (Intel Xeon).", "Together these used 63 vCPU-minutes."]}}